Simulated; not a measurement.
{"film": "amorphous In–Ga–Zn oxide (In:Ga:Zn = 1:3:2)", "defect": "one added H", "method": "Plane-wave PAW DFT in VASP 6.6.1, with the potentials In_d, Ga_d_GW, Zn, O and H, at 450 eV, in a periodic amorphous cell of about 72 metal atoms, made self-consistent at the one k-point (¼, ¼, ¼). Each run begins with a rough one in PBEsol, which in a charged cell gives a BRMIX warning, as it starts from neutral atoms. Every run is a single point at a structure that r²SCAN relaxed in our DFT code, in a cell that a learned potential had quenched. A defect's structure is a minimum from a search about one site. It needn't be the lowest there, nor its charge the stable one. The cell has one defect for about 100 O, and a uniform background cancels any charge. Its O are matched to the perfect film's by the least movement, which also names any vacant site, and a distance from the defect is from the nearest of that site and its H. r²SCAN and LAK are meta-GGAs, and HSE06 is a screened hybrid. A shift is a core electron's binding energy, as XPS sees it, less its element's mean in the perfect cell. An initial-state shift has no hole, and is that of the depth of r²SCAN's 1s level, for the metals too. A shift with the hole comes from the cost in total energy of taking an electron from one atom's O 1s, In 3d, Ga 2p or Zn 2p shell and out of the cell, while the valence electrons relax, without spin, and the atoms and the other core electrons are held. That cost less the 1s level's depth is set against its mean over eight O, or two atoms of that metal, drawn at random from the perfect cell, and the difference is added to the initial-state shift. A defect's cell is aligned with the perfect one on the levels of the half of the atoms that lie furthest from the defect. The atoms described are any hydroxyl's O, the nearest metal to any H on metal and, where electrons are trapped, the nearby metal or pair of metals whose spheres gain most s electrons in r²SCAN. Beside an H, those must also match the metals that hold the electrons in our DFT code. If that leaves no O or no metal, the most changed one is added, which is that within 4 Å whose 1s level the defect moves most, up or down. In, Ga and Zn count as bonded to O within 2.65, 2.35 and 2.5 Å, and to H within 2.45, 2.2 and 2.25, and H to O within 1.3.", "film's_making": "The film is modelled by 8 cubic, periodic and stoichiometric cells of 168 atoms, with no surface and no hydrogen of their own. A learned potential cooled each from a melt, at 10 K/ps from 1,900 to 700 K, at no pressure. r²SCAN relaxed the cells to zero pressure, though a cube keeps a shear stress of about 1 GPa, and aged them: it put a vacancy (neutral, and +2) or a proton at each O, or a hydride beside each metal atom, relaxed, undid that and relaxed again, and kept any form that was over 0.04 eV lower with no O–O or metal–metal bond. A wider search can still find lower ones. A sputtered or ALD film isn't made so, and its structure may differ.", "known_errors": "An initial-state shift can have the wrong sign beside a defect: in our first 450 or so defects, r²SCAN's hole added 0.4 to 1.0 eV at a hydroxyl, and took 0.3 to 1.0 eV from a metal with trapped electrons, 0.2 ± 0.1 from a hydride's metal and 0.1 ± 0.2 from an O beside a vacancy. Beside a charged defect that was alone, with no free carriers, the shifts would be roughly 0.2 eV higher for each positive charge and lower for each negative one, which can be 100% of them, and that isn't added. The few drawn atoms leave the zero of the shifts with a hole unsure by about 0.04 eV, or 8% of a shift of 0.5 eV. In five defects' cells, a cutoff of 600 eV or four k-points moved r²SCAN's shifts by at most 0.01 eV, or 2% of their mean size. Between gases, such shifts were within about 5% of those of PySCF with all electrons, though each metal had only two or three gases. No larger cell was tried, and no second code has repeated a film.", "lab_check": "Against hydroxyls' measured O 1s shifts in eight crystalline hydroxides and oxyhydroxides, r²SCAN's were 14% (0.16 eV) off on average, mostly too small, which passes our bar of 25%. LAK's and HSE06's were 12% off. In amorphous InGaZnO₄, ZnGa₂O₄ and ZnAl₂O₄, seven separations of O 1s from a metal's line, less the same in that metal's own oxide, were 92% (0.23 eV) off in r²SCAN, which misses that bar, though the sources themselves scatter by 0.1 to 0.3 eV. The shifts of metal–metal bonds in GaSe and InSe had the right sign and were 33% too small, but are too few for a test. No shift at a vacancy or a hydride was checked.", "series": "XPS shifts: added H atoms in amorphous In–Ga–Zn oxide (In:Ga:Zn = 1:3:2)", "cell": {"name": "cell 3, site 156", "atoms_with_no_defect": "In12 Ga36 Zn24 O96", "side_Å": 12.78, "film's_density_g/cm³": 5.48}, "charge": "−1", "hydrogen_is": "H on metal", "atoms_within_4_Å_of_the_defect_or_described_below,_by_their_numbers_in_this_cell,_xyz_in_Å": "H 168: 0.00 0.00 0.00; Ga 39: 1.33 -0.31 0.91; Zn 53: -0.82 -0.55 -1.46; O 116: 0.28 -2.17 -1.21; O 140: 0.63 0.70 2.34; O 78: 2.46 0.79 -0.27; O 108: 0.61 -2.10 1.65; O 109: -2.02 1.39 1.41; O 160: -2.64 -0.94 -0.50; O 120: -0.18 0.59 -2.83; Ga 13: -1.49 2.61 0.12; O 156: 0.04 2.88 -0.90; O 149: -2.56 1.66 -1.10; Ga 25: -0.27 -3.32 0.13; Zn 59: -1.22 0.90 3.08; Ga 35: -3.38 0.55 0.46; O 79: 2.95 -1.25 1.51; Ga 32: -0.23 2.36 -2.69; O 92: -1.75 -3.08 1.27; Ga 19: 3.21 2.24 0.54; Zn 61: 3.55 0.17 -1.76", "about_this_form": ["This form came from a search for H on metal, which usually isn't the lowest at this charge: in r²SCAN a hydroxyl beside a metal–metal bond is often lower."], "atoms": [{"line": "O 1s of atom 78", "is": "the most changed O within 4 Å", "neighbours_(and_how_many_O_each_metal_has)": "Ga at 1.82 Å (4 O), Zn at 1.94 Å (4 O), Ga at 1.97 Å (4 O)", "from_the_defect_Å": 2.6, "in_the_perfect_film": "Ga at 1.87 Å (4 O), Ga at 1.88 Å (4 O), Zn at 1.98 Å (4 O)", "moved_from_there_Å": 0.21, "initial-state_shift_in_r²SCAN_eV": -0.29, "of_which_the_change_from_the_perfect_film_eV": -0.55, "shift_with_the_hole_eV": {"r²SCAN": -0.17, "LAK": -0.16, "HSE06": -0.18}}, {"line": "Ga 2p of atom 39", "is": "the nearest metal to an H on metal", "neighbours": "O at 1.89, 1.97, 1.97 and 2.06 Å; H at 1.64 Å; nearest metal Ga at 3.02 Å", "from_the_defect_Å": 1.64, "in_the_perfect_film": "O at 1.84, 1.88, 1.88 and 1.94 Å; nearest metal Ga at 2.89 Å", "moved_from_there_Å": 0.38, "initial-state_shift_in_r²SCAN_eV": -0.02, "of_which_the_change_from_the_perfect_film_eV": -0.46, "shift_with_the_hole_eV": {"r²SCAN": -0.23, "LAK": -0.22, "HSE06": -0.23}}], "other_atoms_within_4_Å": {"columns": "the atom (and its neighbours), its distance from the defect in Å, its initial-state shift in r²SCAN, and the change in that from the perfect film, in eV", "rows": ["Zn 53 (4 O and 1 H, was 4 O) 1.76 -0.05 -0.01", "O 116 (Ga2Zn) 2.50 -0.35 -0.41", "O 140 (Ga2Zn) 2.52 -0.29 -0.14", "O 108 (InGa3) 2.74 -0.04 -0.30", "O 109 (Ga2Zn) 2.83 -0.23 -0.01", "O 160 (Ga3Zn) 2.85 0.22 0.05", "O 120 (GaZn2) 2.90 -0.79 -0.07", "Ga 13 (4 O) 3.00 0.05 -0.03", "O 156 (Ga3) 3.02 0.28 -0.09", "O 149 (Ga3) 3.25 -0.29 -0.04", "Ga 25 (5 O) 3.33 -0.10 -0.11", "Zn 59 (5 O) 3.43 -0.19 -0.07", "Ga 35 (5 O) 3.46 -0.25 0.02", "O 79 (Ga3) 3.54 -0.19 -0.31", "Ga 32 (4 O) 3.59 -0.40 0.00", "O 92 (InGa2) 3.77 -0.02 -0.10", "Ga 19 (4 O) 3.95 -0.14 -0.27", "Zn 61 (4 O) 3.96 0.55 -0.17"]}, "initial-state_shifts_in_r²SCAN_of_the_cell's_96_O": {"mean_change_from_the_perfect_film_of_the_11_within_4_Å_eV": -0.18, "greatest_eV": {"here": 0.86, "at_the_same_sites_in_the_perfect_film": 0.83}, "number_over_+0.8_eV": {"here": 2, "at_the_same_sites_in_the_perfect_film": 1}}, "rough_addition_to_the_shifts_beside_the_defect_if_it_were_alone,_with_no_background_or_free_carriers,_as_a_point_charge_in_the_film's_calculated_static_permittivity_eV": -0.23, "mean_seconds_for_one_hole_on_16_vCPUs,_with_the_last_two_starting_from_r²SCAN's_orbitals": {"the start in PBEsol": 253, "r²SCAN": 471, "LAK": 414, "HSE06": 2796}, "run_times": ["r²SCAN ground state, with core levels and field gradients, in VASP, 2 runs (168 to 169 atoms): 753 to 757 s each on 16 vCPUs (AMD EPYC).", "single points with a core hole in r²SCAN, then LAK, then HSE06, in VASP, 2 runs (169 atoms): 3,467 to 4,403 s each on 16 vCPUs (AMD EPYC).", "LAK ground state, with core levels and field gradients, in VASP (169 atoms): 749 s on 16 vCPUs (Intel Xeon).", "HSE06 ground state, with core levels and field gradients, in VASP (169 atoms): 4,724 s on 16 vCPUs (Intel Xeon)."]}